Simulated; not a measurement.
{"series": "Interstitial B at the Frank partial of interstitial type in diamond-cubic elements", "what_changes": "the host", "about": "These values are gathered from the members' own records, and the series may have further members that aren't given here. A pair of members is compared in the methods that have both. The methods disagree on it if two put it in opposite orders, each by more than any stated margin, and it's otherwise too close to tell if one is within that margin. Signs are counted likewise. A percentage is null where the mean size is within the margin. Agreement between methods doesn't show that they're right.", "quantities": [{"quantity": "the binding energy at the best place found, with the Fermi level at mid-gap unless a note says otherwise, in eV (positive for attraction)", "methods_and_checks": ["Plane-wave PAW DFT, on periodic arrays of dislocations 1 to 4 nm apart. r²SCAN relaxed the structures, and the other methods are single points. This kind of calculation missed its small check against measurements. In Si, r²SCAN binds neutral O 44% and neutral B 90% more strongly than measured, and neutral Au 53% more weakly, though measurements average over sites. A weaker check of sites, mostly against images of nitride alloys, passed with 9 of 10: in eight cases in GaN, AlN and diamond (four from one experiment) r²SCAN puts the solute on the observed side of the core, as its size alone would, and in GaN it picks the dislocation that gathers more Al, but not the one that gathers more Mg. Binding energies in other hosts, and the charge levels, are unchecked."], "members": [{"member": "diamond", "note": "Its charge is −1 at the core and −1 in the perfect crystal. Its record lists doubts.", "r²SCAN": 8.2, "HSE06": 8.33, "dielectric-dependent r²SCAN hybrid": 8.44}, {"member": "Si", "note": "Its charge is −1 at the core and +1 in the perfect crystal.", "r²SCAN": 2.24, "HSE06": 2.2, "dielectric-dependent r²SCAN hybrid": 2.32}], "agreement": {"margin": 0.03, "all methods": {"on_each_member's_sign": {"agree": 2, "disagree": 0}, "on_each_pair's_order": {"agree": 1, "disagree": 0}}, "HSE06 against r²SCAN": {"on_each_member's_sign": {"agree": 2, "disagree": 0}, "on_each_pair's_order": {"agree": 1, "disagree": 0}, "mean_difference": 0.045, "mean_absolute_difference_as_percent_of_the_mean_size": 1.6, "mean_absolute_difference_in_changes_between_members_as_percent_of_their_mean_size": 2.9}, "dielectric-dependent r²SCAN hybrid against r²SCAN": {"on_each_member's_sign": {"agree": 2, "disagree": 0}, "on_each_pair's_order": {"agree": 1, "disagree": 0}, "mean_difference": 0.16, "mean_absolute_difference_as_percent_of_the_mean_size": 3.1, "mean_absolute_difference_in_changes_between_members_as_percent_of_their_mean_size": 2.7}}}]}